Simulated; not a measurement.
{"formula": "VCrCo2", "space_group": "P4/mmm", "property": "magnetocrystalline anisotropy and orbital moments", "method": {"name": "r²SCAN with spin–orbit coupling, in the projected form, by second variation, summed by tetrahedra, without the spins' canting", "program": "dft", "known_error": "On 20 ferromagnetic metals in our tests, given their measured structures and orders, it had the measured easy direction for 16 and the anisotropy constant within a factor of two for 10, but another order can reverse its sign. r²SCAN has no unique form for spins that can tilt. On 60 random magnets with small cells, in the DFT code but with smearing, older PAW data and coarser k-meshes, the spin–orbit part in its multicollinear form, which we trust less, differed from the projected form's by a median of 21%, and had the other sign for 6."}, "notes": ["These values belong to the calculated collinear order, which may well not be the real one, and another order would have others.", "The anisotropy field is 2K/M, the magnetic hardness is √(K/μ₀M²), and the bound on the energy product is for a coercivity as large as that field.", "The anisotropy is for 0 K, and includes the dipolar energy. We haven't tested the orbital moments against measurements.", "The remaining notes are on the crystal's structure and ground state.", "r²SCAN puts the magnetic metals Cr, Fe and Co too low in energy beside many of their compounds, so one that has been made can seem unstable, most of all where that element is among its competing phases.", "r²SCAN can give a metal moments that are too large, or that the real one lacks, and can choose the wrong order."], "caution": "The crystal's structure or ground state is in some doubt; see the notes after the results.", "values": {"anisotropy_constant_MJ_per_m3": 0.42, "anisotropy_energy_meV_per_magnetic_atom": 0.041, "easy_axis": "c", "direction_is_clear_of_the_k_point_error": true, "anisotropy_field_T": 0.86, "magnetic_hardness_parameter": 0.6, "bound_on_the_energy_product_kJ_per_m3": 292, "spin_magnetisation_T": 1.21, "orbital_moments_μB": {"spins along c": {"V": -0.006, "Cr": -0.005, "Co": 0.041}, "spins along a": {"V": -0.008, "Cr": -0.004, "Co": 0.041}}}, "structure": {"cell": {"a": 4.044, "c": 2.887}, "sites": [["V", "1a", 0, 0, 0], ["Cr", "1c", 0.5, 0.5, 0], ["Co", "2e", 0, 0.5, 0.5]], "relaxed_in": "r²SCAN", "starting_structure": "a calculated one from the Alexandria database"}, "ground_state": {"method": "r²SCAN", "program": "dft", "energy_above_hull_meV_per_atom": 52, "magnetic_order": "ferromagnetic"}, "notes_on_the_results": {"notes": ["Spin–orbit coupling is added to the collinear state by second variation. In r²SCAN the spin moments within atomic spheres are V −0.10, Cr 2.28, Co 1.42 μB. The magnetic atoms are taken to be those of Cr and Co.", "The easy axis is c. Spins at right angles to it, along a, cost 0.041 meV per magnetic atom more, so K = 0.42 MJ/m³, to within about 0.01 from the k-points and how they are summed.", "In meV per magnetic atom, the energy along a less that along c is made of +0.0313 from spin–orbit coupling in second variation with smearing, −0.0009 from removing the smearing and +0.0104 from the dipolar fields between the atoms (without a sample's shape). Half the change in each element's spin–orbit energy is V +0.0075, Cr +0.0142, Co +0.0094. That splits what two elements cause together equally between them, and would add up to the first part if second order were exact.", "Orbital moments are means over a site's atoms, projected on orthogonalised (Löwdin) atomic orbitals, in second variation, and positive where parallel to the atom's spin.", "The dipolar part is summed over the spin density of the run without spin–orbit coupling. It leaves out each atom's field on itself, taking an atom to be all the points that lie nearest to it. With touching spheres as the atoms, it would be +0.0105 meV per magnetic atom, in place of +0.0104.", "In its projected form, r²SCAN sees the spin density only along the direction that is being tested, so a tilt of the spins away from that direction has no exchange field. Symmetry lets the spins cant when they lie along some of these directions. The projected form leaves out the energy of that canting, which can exceed the whole anisotropy, and reverse its sign.", "The finest k-mesh has 8,424 points. The directions' energies are summed on it by tetrahedra, which have no smearing but converge more slowly with the k-mesh. The density, the spin and orbital moments and the elements' shares have a Gaussian smearing of 0.1 eV. The PAW data and the cutoff, of 561 eV, are the defaults of the DFT code.", "The remaining notes are on the crystal's structure and ground state.", "The crystal's relaxation moved far from the starting structure."]}, "run_times": {"this_property": ["r²SCAN single point (4 atoms, 1,053 k-points, spin-polarised): 26 s on 4 vCPUs (Intel Xeon).", "NumPy and SciPy, dipolar sum over the spin density: 3 s on 4 vCPUs (Intel Xeon).", "r²SCAN single point with force-theorem magnetic anisotropy, continued from the converged state (4 atoms, 1,053 k-points, 8,424-point k-mesh for the non-self-consistent bands, spin-polarised): 2.3 min on 4 vCPUs (Intel Xeon).", "Together these used 11 vCPU-minutes."]}}